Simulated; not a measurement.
{"formula": "YAlS3", "space_group": "Pnma", "property": "electronic permittivity and Born charges", "method": {"name": "HSE06 perturbation theory, with the ions held, on the structure from r²SCAN", "program": "dft", "known_error": "In our tests of HSE06 on 19 crystals without moments, the electronic permittivity was typically 2% from the measured one, and at worst 35% too low."}, "notes": ["The indices and the reflectance, at normal incidence, hold well below the gap and above the vibrations, and the polarisability is by Clausius and Mossotti's relation. A single permittivity is a mean over directions, and the single index and the reflectance follow from the mean electronic permittivity. The principal indices are listed lowest first, and the birefringence is their spread.", "Tensors have x along a and y in the plane of a and b, and a Born tensor is that of the atom at its site's listed position, with a row for each direction of the field. An element's sites are numbered in the structure's order.", "The structure's stability wasn't tested in HSE06.", "The remaining notes are on the crystal's structure and ground state.", "The gap in r²SCAN is typically 20 to 30% too narrow, by our tests."], "caution": "The crystal's structure or ground state is in some doubt; see the notes after the results.", "values": {"electronic_permittivity": 6.6, "refractive_index": 2.57, "principal_refractive_indices": [2.545, 2.562, 2.601], "birefringence": 0.056, "reflectance_below_the_gap": 0.193, "electronic_polarisability_Å3_per_formula_unit": 14.9, "electronic_permittivity_tensor": [[6.77, 0, 0], [0, 6.56, 0], [0, 0, 6.48]], "born_charges_e": [{"site": "Y", "mean": 3.94, "tensor": [[4.07, 0, 0.12], [0, 3.77, 0], [0.15, 0, 3.97]]}, {"site": "Al", "mean": 3.51, "tensor": [[3.7, -0.09, 0.06], [-0.01, 3.45, -0.16], [0.33, 0.22, 3.37]]}, {"site": "S1", "mean": -2.43, "tensor": [[-1.99, 0, -0.48], [0, -2.74, 0], [-0.44, 0, -2.54]]}, {"site": "S2", "mean": -2.51, "tensor": [[-2.89, 0.16, 0.32], [0.11, -2.24, -0.21], [0.22, -0.27, -2.4]]}]}, "structure": {"cell": {"a": 6.794, "b": 9.048, "c": 6.255}, "sites": [["Y", "4c", 0.1012, 0.25, 0.4641], ["Al", "4a", 0, 0, 0], ["S", "4c", 0.4713, 0.25, 0.6239], ["S", "8d", 0.1841, 0.5578, 0.6836]], "relaxed_in": "r²SCAN", "starting_structure": "a calculated one from the Alexandria database"}, "ground_state": {"method": "r²SCAN", "program": "dft", "energy_above_hull_meV_per_atom": 46, "magnetic_order": "none"}, "notes_on_the_results": {"notes": ["The remaining notes are on the crystal's structure and ground state.", "Another structure of this formula, one from Alexandria in space group Ama2, lies 8 meV per atom below the crystal."]}, "run_times": {"this_property": ["HSE06 single point (20 atoms, 18 k-points): 22 s on 16 vCPUs (Intel Xeon).", "HSE06 DFPT permittivity and Born charges with their ground state (20 atoms, 18 k-points, further k-points of its own for the field's response): 65 s on 32 vCPUs (Intel Xeon).", "Together these used 41 vCPU-minutes."]}}